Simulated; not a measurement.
{"property": "binding of a point defect to a dislocation", "host": "GaSb", "host_structure": "zinc-blende", "dislocation": "90° Shockley partial", "burgers_vector": "1/6⟨112⟩, 2.50 Å long", "line": "⟨110⟩", "glide_plane": "{111}", "core": "Sb core", "form": "glide set, with the double-period reconstruction", "defect": "Te in place of Sb", "series": ["Substitutes for Sb, and its vacancy, at the 90° Shockley partial (Sb core; double period) in GaSb, by defect", "Te in place of Sb at the dislocations of GaSb, by dislocation"], "definition": "The defect's energy in the perfect crystal less that at its best place found at the core, each over the same cell without it, so that a positive value means attraction. The defect is defined by the atoms added and removed, and may take any shape. The main value has the Fermi level at the middle of each method's own gap, and on each side the charge that HSE06 makes stable there, among those found. The cores' own bands keep their filling.", "cell": "A periodic cell of 576 atoms, 17.3 Å long along the line, has two straight dislocations of opposite sign, joined by a ribbon of intrinsic stacking fault. Each lies 21 Å from the nearest other, and the cell was strained to cancel its mean stress, except along the line. The two cores are chemically unlike, and can carry opposite charges, which shifts each one's electrostatic potential. One dislocation takes the defect.", "method": "Plane-wave PAW DFT in our DFT code, at 0 K, with no vibrations or spin–orbit coupling. Every run has a cutoff of 330 eV (the middle of its fade, and below the program's default for many elements), with our DFT code's larger frozen core for Sb, and Gaussian smearing of 0.01 eV. r²SCAN relaxed the structures, at its own lattice. The values in HSE06 and a dielectric-dependent r²SCAN hybrid (6.4% exact exchange, which is 1/ε∞ in r²SCAN) are single points on those. Each supercell's energy follows our DFT code's search for lower electronic states, magnetic ones included. The reference is a perfect supercell of 576 atoms with the same length along the line. Forces are under 0.02 eV/Å, at the k-point (¼, ¼, ¼). Charged cells have Kumagai and Oba's correction, with r²SCAN's static permittivity (a mean of 16.8), and the two cells are aligned by the potential at the atoms farthest from the cores. A charge counts only where our own test finds its carriers bound to the defect, and not spread through the cell or along a core. A carrier that only a hybrid's own relaxation would trap is missed.", "search": "At the core the learned potential PET-MAD made 64 relaxations, from unlike sites and from random leaps. At each charge of the main search another learned potential relaxed 44 starts. DFT relaxed 45 structures: the lowest of those and some sites picked for their strain or bonding, and at other charges its own lowest and some with a bond opened, and some for their likeness to the crystal's best, and some from forms that were found for like defects or in other cells. The perfect crystal was searched likewise, with 3 in DFT.", "known_errors": "This kind of calculation missed its small check against measurements. In Si, r²SCAN binds neutral O 44% and neutral B 90% more strongly than measured, and neutral Au 53% more weakly, though measurements average over sites. A weaker check of sites, mostly against images of nitride alloys, passed with 9 of 10: in eight cases in GaN, AlN and diamond (four from one experiment) r²SCAN puts the solute on the observed side of the core, as its size alone would, and in GaN it picks the dislocation that gathers more Al, but not the one that gathers more Mg. Binding energies in other hosts, and the charge levels, are unchecked. In 15 repeats, a cell with 1.8 times the atoms changed r²SCAN's binding by 0.025 eV (3%) on average, and by up to 0.08 eV (20%) for a charged dopant in GaAs. In 5, a longer line changed it by 0.016 eV (1%) on average. In 29 random cases, two searches from different seeds, one twice as wide and neither with exchanges of atoms, gave main values within 0.05 eV in 25. For a vacancy and an interstitial in SiC they differed by 0.6 and 0.7 eV (19 and 66%). In 6 cases the energy at some charge differed by over 0.1 eV, so the other charges and the levels are less sure. On 67 bindings in 14 semiconductors, r²SCAN in VASP differed by 0.024 eV (2%) on average, and at most by 0.18 eV (43%), for Cu in InP. That leaves out five in which VASP ended in another spin state, and those in which it gave no value. In 58 tests of r²SCAN, PBEsol and RPBE on small cells, these settings gave forces within 0.5% of those at 600 eV with the default cores.", "doubts": ["A charged defect's binding here includes the electrostatic potential of a charged line, which depends on the distance to the other core, and in a real crystal on its screening.", "Some of these results are doubtful; see the notes after them."], "charge": {"at_the_core": -1, "in_the_perfect_crystal": 1}, "binding_energy_eV": {"r²SCAN": 0.68, "HSE06": 0.64, "dielectric-dependent r²SCAN hybrid": 0.72}, "agreement": "All find attraction. They span 0.08 eV, or 12% of their mean size.", "by_charge": {"+1": {"r²SCAN at the core": "4 Ga at 2.68–2.74 Å, 0.0 μB, and metastable, as freeing carriers to a band gains 0.32 eV", "r²SCAN in the perfect crystal": "4 Ga at 2.76 Å, 0.0 μB"}, "0": {"r²SCAN at the core": "4 Ga at 2.70–2.73 Å, 1.0 μB, and metastable, as freeing carriers to a band gains 0.56 eV", "r²SCAN in the perfect crystal": "leaves electrons in a band"}, "−1": {"r²SCAN at the core": "3 Ga at 2.65–2.73 Å, 0.0 μB", "r²SCAN in the perfect crystal": "leaves electrons in a band"}, "−2": {"r²SCAN at the core": "3 Ga at 2.66–2.68 Å, 1.0 μB, but not stable while the clean core is neutral, so the core itself may hold these carriers", "r²SCAN in the perfect crystal": "not calculated"}, "−3": {"r²SCAN at the core": "3 Ga at 2.67–2.70 Å, 0.0 μB, but not stable while the clean core is neutral, so the core itself may hold these carriers", "r²SCAN in the perfect crystal": "not calculated"}}, "charge_levels": {"about": "Transitions between the charges that count, in eV above the perfect crystal's valence edge, so with no shallow, hydrogen-like ones. HSE06 has only the charges that r²SCAN makes stable, or nearly so, in or near its gap, at the core or in the crystal. The core's are given only within the window in which the clean core stays neutral, as judged by the clean array's bands and by opening a bond to trap two carriers. Here it's narrowed by a deeper trap, which separate runs found by relaxing a guest's charged form without the guest.", "r²SCAN": {"crystal's_gap": 0.42, "in_the_perfect_crystal": "none found", "window": [0.07, 0.2], "at_the_core": "none found", "binding_eV_with_the_Fermi_level_at_the_window's_ends": [0.41, 0.67]}, "HSE06": {"crystal's_gap": 0.78, "in_the_perfect_crystal": "none found", "window": [0.1, 0.42], "at_the_core": "none found", "binding_eV_with_the_Fermi_level_at_the_window's_ends": [0.06, 0.7]}}, "by_place": {"about": "r²SCAN's binding at each unlike place that it relaxed, with the charge +1 there and in the perfect crystal. It leaves out 6 where the defect didn't hold that charge or the other dislocation changed, which may be lower.", "columns": ["x from the core's middle (Å)", "y", "the clean site's volume (% over the crystal's)", "nearest atoms", "binding (eV)"], "rows": [[-9.8, 10.0, 0.2, "4 Ga at 2.76–2.77 Å", 0.0, "between the dislocations"], [-2.2, -4.4, -5.3, "4 Ga at 2.68–2.74 Å", -0.05], [3.5, -0.7, -2.3, "4 Ga at 2.71–2.81 Å", -0.13], [4.2, 2.8, 3.1, "4 Ga at 2.78–2.83 Å", -0.15], [4.2, 2.9, 3.8, "4 Ga at 2.76–2.83 Å", -0.18], [-3.6, 2.9, 3.9, "4 Ga at 2.76–2.88 Å", -0.18]]}, "structures_in_r²SCAN": {"about": "Of the main states. Atoms are given in Å from the guest, with z along the line, and at the core y normal to {111}. The crystal's nearest neighbours are 2.66 Å apart. A Löwdin charge depends on its basis, and suits only a comparison of the two places.", "clean_core": {"period_ang": 8.67, "in_8.67_ang_of_line": {"rings_of_3_4_5_or_7_atoms": {"5": 4, "7": 8}, "atoms_without_their_four_usual_neighbours": {"Sb bonded to 3 Ga and 1 Sb": 4}}, "shortest_and_longest_bonds_ang": {"Ga–Sb": [2.6, 2.78], "Sb–Sb": [2.91, 2.91]}, "least_and_greatest_bond_angle_deg": [95, 134]}, "at_the_core": {"ang_from_the_core's_middle": 1.0, "side": "the extra half-plane's (compressed)", "clean_site's_Voronoi_volume_percent_over_the_crystal's": 5.1, "clean_site's_neighbours": {"Ga": 3, "Sb": 1}, "electron's_potential_energy_at_the_clean_site_over_the_far_atoms'_eV": -0.54, "nearest_atoms": "3 Ga at 2.65–2.73 Å", "ang_off_its_site": 0.66, "host_atoms_that_moved_over_0.3_bonds": 4, "Lowdin_charge_e": 0.17, "moment_added_to_the_cell_muB": 0.0, "charge_correction_eV": 0.04, "atoms": ["Te 0.00 0.00 0.00", "Ga -1.24 0.99 -2.13", "Ga -0.33 -2.64 -0.04", "Ga -1.25 0.97 2.22", "Sb 2.77 0.04 2.01", "Sb -0.52 3.56 2.10", "Sb 0.84 -3.49 2.16", "Ga 4.12 0.91 -0.12", "Sb 0.91 -3.48 -2.22", "Sb -3.75 0.09 1.99", "Sb -0.02 0.07 -4.26", "Sb -0.62 3.60 -2.20", "Sb -3.73 0.11 -2.29", "Sb -2.81 -3.48 -0.10", "Ga 3.30 -2.53 2.07", "Sb 3.90 -0.11 -2.69"]}, "in_the_perfect_crystal": {"nearest_atoms": "4 Ga at 2.76 Å", "ang_off_its_site": 0.0, "host_atoms_that_moved_over_0.3_bonds": 0, "Lowdin_charge_e": 0.28, "moment_added_to_the_cell_muB": 0.0, "charge_correction_eV": 0.04, "atoms": ["Te 0.00 0.00 0.00", "Ga 2.60 0.92 0.00", "Ga -1.30 0.92 2.26", "Ga -1.30 0.92 -2.26", "Ga 0.00 -2.76 0.00", "Sb -3.78 -0.01 2.16", "Sb -1.25 3.56 2.16", "Sb -3.78 -0.01 -2.16", "Sb -1.25 3.56 -2.16", "Sb 0.02 -0.01 -4.35", "Sb 0.02 -0.01 4.35", "Sb 1.27 -3.54 2.19", "Sb -2.53 -3.54 0.00", "Sb 2.50 3.56 0.00", "Sb 3.76 -0.01 2.19", "Sb 3.76 -0.01 -2.19", "Sb 1.27 -3.54 -2.19"]}}, "notes_on_the_results": {"doubts": ["In r²SCAN the clean cell would itself take up charge at that Fermi level, so the neutral line isn't the true reference there.", "Our DFT code warned of gap_may_close in HSE06 and the dielectric-dependent r²SCAN hybrid."]}, "run_times": ["r²SCAN relaxation of the host alone in the dipole's cell, with a search for lower electronic states, in our DFT code (576 atoms): 64 s on one H100.", "a search of a defect's sites and shapes, with the learned potential PET-MAD, 2 runs (576 atoms): 174 to 191 s each on 16 vCPUs (AMD EPYC).", "r²SCAN relaxation of the defect in the dipole's cell, with a search for lower electronic states, in our DFT code, 45 runs (576 atoms): 65 to 366 s each on one H100.", "relaxations with a learned potential, and not DFT, 8 runs (576 atoms): 2 to 39 s each on one shared H100.", "r²SCAN relaxation of the host after the guest has left, in the dipole's cell, with a search for lower electronic states, in our DFT code, 6 runs (576 atoms): 80 to 106 s each on one H100.", "HSE06 single point of the defect in the dipole's cell, with a search for lower electronic states, in our DFT code, 4 runs (576 atoms): 148 to 168 s each on one H100.", "HSE06 single point of the host alone in the dipole's cell, with a search for lower electronic states, in our DFT code (576 atoms): 132 s on one H100.", "r²SCAN relaxation of carriers that the clean core traps, in the dipole's cell, with a search for lower electronic states, in our DFT code, 2 runs (576 atoms): 67 to 74 s each on one H100.", "HSE06 single point of carriers that the clean core traps, in the dipole's cell, with a search for lower electronic states, in our DFT code (576 atoms): 142 s on one H100.", "dielectric-dependent r²SCAN hybrid single point of the defect in the dipole's cell, with a search for lower electronic states, in our DFT code (576 atoms): 181 s on one H100.", "dielectric-dependent r²SCAN hybrid single point of the host alone in the dipole's cell, with a search for lower electronic states, in our DFT code (576 atoms): 180 s on one H100.", "r²SCAN relaxation of the host alone in the perfect supercell, with a search for lower electronic states, in our DFT code (576 atoms): 57 s on one H100.", "r²SCAN relaxation of the defect in the perfect supercell, with a search for lower electronic states, in our DFT code, 3 runs (576 atoms): 64 to 129 s each on one H100.", "HSE06 single point of the defect in the perfect supercell, with a search for lower electronic states, in our DFT code (576 atoms): 163 s on one H100.", "HSE06 single point of the host alone in the perfect supercell, with a search for lower electronic states, in our DFT code (576 atoms): 136 s on one H100.", "dielectric-dependent r²SCAN hybrid single point of the defect in the perfect supercell, with a search for lower electronic states, in our DFT code (576 atoms): 189 s on one H100.", "dielectric-dependent r²SCAN hybrid single point of the host alone in the perfect supercell, with a search for lower electronic states, in our DFT code (576 atoms): 161 s on one H100."]}